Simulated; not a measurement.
{"formula": "Ta4Pt5Ge5", "space_group": "I-4", "property": "band gap", "method": {"name": "HSE06, without phonons or spin–orbit coupling, but for the values that name the coupling", "program": "dft", "known_error": "In our tests on nine compounds of Pd, Pt or Ir without moments, none an oxide, fluoride or chloride, HSE06 missed the measured gap by 0.3 eV on average, either way."}, "notes": ["HSE06's band edges were sought on its k-mesh, at points where the ground state's bands lie at or near their edges, and where its own levels pointed to a narrower gap. So a place that symmetry doesn't fix is usually taken from those bands, and is only rough.", "The change that spin–orbit coupling makes to the gap is from HSE06 made self-consistent with it.", "Coordinates of k are in the reciprocal axes of the conventional cell."], "values": {"band_gap_eV": 1.67, "gap_type": "indirect", "valence_top_at": "zone-boundary point k = (0.5, 0, 0.5)", "conduction_bottom_at": "zone-boundary point k = (0.5, 0.5, 0)", "least_direct_gap_eV": 2.02, "least_direct_gap_at": "near k = (0.54, 0.4, 0)", "band_gap_with_spin_orbit_eV": 1.64, "least_direct_gap_with_spin_orbit_eV": 1.86}, "structure": {"cell": {"a": 9.462, "c": 6.032}, "sites": [["Ta", "8g", 0.0993, 0.2002, 0.25], ["Pt", "2a", 0, 0, 0], ["Pt", "8g", 0.1057, 0.7111, 0.4851], ["Ge", "2c", 0, 0.5, 0.25], ["Ge", "8g", 0.0914, 0.216, 0.754]], "relaxed_in": "r²SCAN", "starting_structure": "a calculated one from the Open Quantum Materials Database"}, "ground_state": {"method": "r²SCAN", "program": "dft", "energy_above_hull_meV_per_atom": 0, "band_gap_eV": 1.28, "band_gap_with_spin_orbit_eV": 1.25, "magnetic_order": "none"}, "run_times": {"this_property": ["HSE06 single point with band energies, 2 runs (14 atoms): 29 s (3×3×3 k-mesh, bands at 4 k-points) and 54 s (81 k-points, bands at 7 k-points) on 16 vCPUs (AMD EPYC).", "HSE06+SOC single point with band energies (14 atoms, 3×3×3 k-mesh, bands at 4 k-points): 4.8 min on 32 vCPUs (Intel Xeon).", "Together these used 2.9 vCPU-hours."]}}